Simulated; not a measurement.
{"formula": "Na2In3Ge", "space_group": "Cm", "property": "relaxed structure and formation energy", "method": {"name": "r²SCAN", "program": "dft", "known_error": "On alloys and other crystals with few anions or none in our tests, it missed measured formation enthalpies by 0.05 eV per atom and volumes by 1.5% on average. Its competing phases and elements may have used any of our builds. Put on one zero, their energies agreed within 0.13 meV per atom in nine of ten, but about one magnetic run in fifty ended in another state."}, "notes": ["A learned potential took the relaxation's first steps, and DFT finished it. No distortion of lower symmetry was looked for, except any that an order of spins or orbitals brings, so the crystal may be unstable against one.", "The hull is built from a list of measured and predicted phases of these elements, in the same method. Most of those were relaxed by a learned potential and then loosely by DFT, which in a few left the potential's cell as it was.", "The states at the Fermi level are averaged over about 0.1 eV.", "A label such as Na1 counts that element's sites, in the structure's order.", "The formation energy is relative to bcc Na, tetragonal In and diamond Ge.", "Our list of phases has no other structure of this formula, so none was compared."], "structure": {"cell": {"a": 11.125, "b": 4.601, "c": 7.944, "beta": 130.24}, "sites": [["Na", "2a", 0, 0, 0], ["Na", "2a", 0.1516, 0, 0.6637], ["In", "2a", 0.4074, 0, 0.2414], ["In", "2a", 0.4328, 0, 0.6351], ["In", "2a", 0.7318, 0, 0.3967], ["Ge", "2a", 0.7244, 0, 0.0327]], "relaxed_in": "r²SCAN", "before_relaxation": {"source": "a calculated one from the Alexandria database", "space_group": "Cm", "cell": {"a": 11.228, "b": 4.675, "c": 7.962, "beta": 129.81}, "sites": [["Na", "2a", 0, 0, 0], ["Na", "2a", 0.1491, 0, 0.6595], ["In", "2a", 0.406, 0, 0.237], ["In", "2a", 0.4316, 0, 0.6361], ["In", "2a", 0.7317, 0, 0.3969], ["Ge", "2a", 0.7251, 0, 0.0308]]}}, "values": {"formation_energy_eV_per_atom": -0.206, "energy_above_hull_meV_per_atom": 25, "cohesive_energy_eV_per_atom": 2.41, "band_gap_eV": 0.0, "states_at_fermi_level_per_eV_per_atom": 0.26, "unenhanced_sommerfeld_coefficient_mJ_per_K2_per_mol_of_atoms": 0.6, "density_g_per_cm3": 4.95, "volume_Å3_per_atom": 25.87, "magnetic_order": "none", "dimensions_of_bonding": 3, "is_polar": true, "nearest_neighbours_Å": {"In–Ge": 2.69, "Na–Ge": 3.24, "Na–In": 3.25}, "neighbours": {"Na1": "3 Ge (1 at 3.24 and 2 at 3.28 Å), 8 In at 3.37 to 3.66 Å and 2 Na at 3.75 Å", "Na2": "9 In at 3.25 to 3.68 Å, 2 Ge at 3.39 Å and 2 Na at 3.75 Å", "In1": "2 Ge at 2.80 Å, 2 In at 2.95 and 2.97 Å and 6 Na at 3.49 to 3.60 Å", "In2": "1 Ge at 2.69 Å, 3 In (2 at 2.90 and 1 at 2.95 Å) and 5 Na (2 at 3.25, 1 at 3.28 and 2 at 3.38 Å)", "In3": "1 Ge at 2.84 Å, 3 In (2 at 2.90 and 1 at 2.97 Å) and 6 Na at 3.37 to 3.68 Å", "Ge": "4 In (1 at 2.69, 2 at 2.80 and 1 at 2.84 Å) and 5 Na (1 at 3.24, 2 at 3.28 and 2 at 3.39 Å)"}, "lowest_mixture_of_other_formulas": [{"formula": "NaIn2", "space_group": "Imma", "share_of_atoms": 0.5, "formation_energy_eV_per_atom": -0.238, "structure_is_from": "Alexandria"}, {"formula": "NaInGe", "space_group": "P6_3mc", "share_of_atoms": 0.5, "formation_energy_eV_per_atom": -0.224, "structure_is_from": "Alexandria"}], "energy_above_that_mixture_meV_per_atom": 25}, "notes_on_the_results": {"notes": ["The relaxed crystal is itself among the listed phases, one from Alexandria.", "No moments survive from a start with parallel spins."]}, "run_times": {"relaxation_and_ground_state": ["The learned potential PET-MAD, first guess at the structure, which DFT may not use (6 atoms): 11 s on 4 vCPUs (AMD EPYC).", "r²SCAN single point, 4 runs (6 atoms): from 13 s (60 k-points, spin-polarised) to 37 s (648 k-points) on 4 vCPUs (Intel Xeon 6975P-C), summing to 85 s.", "r²SCAN relaxation (6 atoms, 256 k-points, 7 steps): 42 s on 4 vCPUs (Intel Xeon 6975P-C).", "r²SCAN relaxation (6 atoms, 648 k-points, 5 steps): 11 s on 16 vCPUs (AMD EPYC).", "r²SCAN single point with band energies (6 atoms, 300 k-points, bands at 396 k-points): 35 s on 4 vCPUs (Intel Xeon 6975P-C).", "Together these used 14 vCPU-minutes."]}}